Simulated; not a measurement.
{"material": "amorphous SiO₂/largely crystalline HfO₂ with an oxide layer of 50% Li and 50% Mg", "family": "dipole layers between amorphous silica and largely crystalline hafnia", "design": {"dopant": "Li", "codopant": "Mg", "share": 50}, "added_cations_1e14_per_cm2": {"Li": 3.63, "Mg": 3.63}, "method": "Learned potentials made this structure. NEP89 quenched the two films, and PET-MAD relaxed them, and then, with every mass set to 25 u, melted the middle of the stack at 5000 K, held it at 3200 K for 4.5 ps, cooled it to 1400 K in 9 ps and then to 100 K, and relaxed it. r²SCAN at 500 eV (PAW, Γ point, dipole correction) then relaxed it for up to 12 steps, towards 0.12 eV/Å. Atoms tagged 0 stayed where the potentials put them, and those tagged 2 moved as one body. The undoped stacks' and crystalline oxides' values were calculated beforehand in the DFT code, with the same PAW files. A threshold shift is the vacuum step of a blank, which is the same stack with a layer of HfO₂, less this stack's.", "check_against_measurements": "This method missed its check: for six elements, differences between mean shifts were 0.32 V off, where 0.25 was allowed and predicting no change gives 0.44. That supports a large change's direction, and not its size. The other quantities are unchecked. No measured shift was compared for Li.", "limits": "There is no silicon channel, gate metal or fixed charge, and the layer was put at the interface by hand. The potentials have no explicit long-range electrostatics. PET-MAD's energies favour large dipoles more than r²SCAN's do, so it probably exaggerates differences between layers. The slab's free faces can set its gap. The melt's height is fixed by an assumed volume for each oxide, which the added thickness mostly repeats.", "note": "This is one small glass. Its step scatters from glass to glass by 0.6 to 1.2 V, depending on the layer, so only the mean of many is a prediction. A state's shares are as the DFT code divides it among the atoms, and another division would give other shares.", "zero_of_the_shifts": "The blank only adds HfO₂ to HfO₂, which should shift nothing, yet its vacuum step lies 0.26 ± 0.05 V from that of the stack with no layer, for an unknown cause. So the zero of these shifts is unsure by about that much, and those from the blank were mostly more negative than the measured ones.", "threshold_shift_of_all_cells_V": {"mean": -0.678, "standard_error": 0.085, "cells": 128, "mean_from_the_stack_with_no_layer": -0.414}, "r2SCAN": {"vacuum_step_hafnia_less_silica_eV": -1.868, "slab_gap_eV": 3.942, "highest_filled_state_shares": {"O": 0.94, "Si": 0.01, "Hf": 0.04, "Mg": 0.0, "Li": 0.01}, "lowest_empty_state_shares": {"O": 0.4, "Si": 0.0, "Hf": 0.6, "Mg": 0.0, "Li": 0.0}, "threshold_shift_V": 0.9, "largest_force_left_eV_per_angstrom": 0.899, "dopants": {"Li": {"effective_coordination_number": 3.2, "oxygen_bond_angstrom": 1.965, "share_of_its_oxygens_on_Si": 0.69, "share_of_its_oxygens_on_Hf": 0.38}, "Mg": {"effective_coordination_number": 4.14, "oxygen_bond_angstrom": 2.025, "share_of_its_oxygens_on_Si": 0.57, "share_of_its_oxygens_on_Hf": 0.64}}, "Si_O_Si_bridges": 40, "oxygens_on_one_Si": 16, "O_O_bonds": 0}, "structure_from_the_learned_potentials": {"cell_angstrom": [10.5, 10.5, 28.0], "elements": "O O O Si O O Si O O Si Si Si O O Si Si O Si O Si O Si Si Si O O Si O Si O O O Si Si O O Si O O Si O O Si O O O O O O O O O O Si O Si Si O O Si O O O O O O O O Si O O O O Hf Hf O O O O O O O O Hf Hf O O Hf O O O Hf O O O O Hf Hf O O O O Hf O Hf O O O Hf O Hf Hf O O O O O Hf Hf Hf O O O Hf Hf O O Hf O Hf O O O Hf O Hf O O O O Hf O Hf O Mg Li O O Mg O Li O O Mg Li Mg Li O", "tags": "01101111001111000100001000001101110101111011110100001100111001111000101021211221222121121211111111222211122221221211122112212211122222112112221111111111111111", "positions_angstrom": [[9.99, 1.163, 5.469], [6.861, 1.222, 10.892], [9.904, 10.421, 15.399], [6.334, 0.602, 7.259], [10.343, 8.428, 9.425], [9.225, 6.903, 11.148], [1.869, 7.119, 15.671], [2.481, 0.087, 12.296], [8.33, 4.993, 7.962], [7.31, 4.896, 9.226], [0.125, 1.895, 9.428], [4.433, 8.673, 10.0], [8.235, 9.344, 10.668], [0.279, 3.196, 10.38], [10.016, 8.405, 7.85], [2.273, 7.023, 7.079], [2.165, 5.665, 6.181], [7.816, 6.346, 11.64], [5.89, 4.426, 8.545], [10.462, 2.546, 6.258], [2.137, 4.033, 8.251], [7.879, 7.685, 6.036], [3.686, 3.25, 11.338], [8.198, 4.75, 6.345], [9.816, 9.944, 7.349], [5.176, 10.099, 6.707], [4.969, 8.501, 6.929], [7.59, 0.715, 6.241], [8.142, 2.202, 10.792], [6.938, 6.115, 10.237], [8.616, 7.689, 7.474], [4.963, 3.416, 12.303], [0.896, 4.13, 11.554], [9.61, 8.49, 10.876], [2.608, 6.528, 8.604], [7.82, 3.65, 10.13], [9.007, 10.452, 6.024], [8.712, 2.286, 12.289], [3.732, 4.516, 10.246], [6.989, 10.256, 10.218], [3.622, 1.817, 10.599], [3.49, 7.952, 6.485], [7.203, 7.577, 14.262], [10.463, 8.99, 12.118], [9.154, 1.364, 9.837], [4.255, 2.082, 14.491], [8.546, 9.016, 5.272], [10.438, 4.419, 12.789], [6.987, 0.029, 8.624], [0.841, 7.789, 7.128], [8.214, 6.169, 5.502], [1.482, 3.083, 5.898], [3.241, 9.765, 9.861], [5.104, 3.372, 13.969], [6.249, 7.796, 6.191], [5.566, 3.624, 7.146], [2.43, 5.145, 9.425], [5.705, 8.219, 14.353], [1.277, 0.864, 9.878], [2.477, 4.132, 6.666], [10.492, 2.224, 7.841], [7.689, 5.028, 12.494], [4.15, 7.508, 11.042], [5.68, 9.464, 10.739], [2.272, 3.442, 12.13], [5.664, 2.043, 7.459], [4.088, 3.887, 6.518], [4.992, 8.235, 8.518], [2.629, 0.503, 10.739], [6.736, 4.058, 6.098], [1.355, 5.403, 10.609], [9.41, 3.754, 5.915], [3.487, 0.502, 20.714], [8.348, 9.798, 16.51], [2.075, 5.759, 21.199], [2.837, 3.526, 17.992], [1.719, 9.073, 19.193], [8.696, 2.26, 22.678], [8.697, 9.256, 22.68], [1.637, 5.995, 19.115], [0.96, 0.509, 20.914], [6.211, 4.01, 20.914], [0.638, 9.26, 22.726], [8.708, 3.728, 13.55], [9.991, 0.508, 22.306], [0.041, 3.014, 17.853], [6.21, 10.292, 16.665], [2.076, 9.259, 21.199], [8.365, 1.201, 17.215], [8.696, 5.76, 22.681], [3.184, 9.909, 15.589], [8.012, 6.31, 17.279], [7.675, 4.393, 17.212], [1.333, 8.052, 16.968], [9.934, 5.945, 17.85], [6.087, 7.337, 16.974], [2.282, 10.043, 17.503], [7.206, 2.755, 16.442], [8.739, 7.503, 20.721], [3.446, 9.257, 22.672], [8.739, 0.504, 20.723], [0.637, 2.26, 22.727], [4.769, 8.789, 15.998], [7.121, 6.206, 19.094], [1.11, 4.631, 17.724], [6.212, 0.511, 20.913], [3.486, 4.006, 20.716], [0.958, 4.009, 20.911], [4.739, 7.509, 22.3], [0.553, 0.403, 17.781], [7.327, 9.26, 21.206], [2.074, 2.26, 21.198], [6.611, 9.2, 19.177], [5.885, 2.259, 22.727], [4.587, 5.64, 18.378], [5.21, 3.362, 16.848], [9.095, 2.952, 15.357], [4.738, 0.508, 22.299], [9.991, 4.008, 22.305], [10.459, 1.708, 16.311], [3.711, 0.981, 17.861], [0.961, 7.508, 20.913], [6.212, 7.51, 20.915], [4.659, 3.718, 18.757], [4.739, 4.009, 22.3], [5.886, 5.758, 22.728], [6.71, 3.094, 14.425], [5.416, 7.422, 18.916], [7.151, 7.462, 12.608], [7.326, 2.26, 21.205], [3.444, 2.257, 22.669], [3.446, 5.76, 22.67], [0.639, 5.758, 22.725], [9.991, 7.508, 22.305], [6.142, 2.168, 18.977], [0.336, 7.593, 18.696], [3.488, 7.505, 20.714], [4.235, 8.954, 18.065], [1.752, 1.793, 15.546], [8.736, 4.007, 20.723], [7.326, 5.76, 21.207], [5.886, 9.261, 22.727], [5.487, 0.28, 18.566], [9.027, 8.335, 17.672], [10.178, 8.98, 14.048], [4.943, 5.909, 10.715], [1.514, 5.555, 16.009], [4.641, 4.771, 14.546], [2.793, 0.831, 14.108], [1.258, 7.809, 14.361], [5.366, 8.256, 12.368], [7.702, 6.317, 15.141], [3.515, 7.158, 15.839], [3.48, 2.389, 16.34], [1.836, 8.585, 12.473], [4.697, 5.581, 16.248], [9.927, 1.135, 19.097], [8.225, 8.775, 14.687]]}, "structure_after_r2SCAN": {"cell_angstrom": [10.5, 10.5, 28.0], "elements": "O O O Si O O Si O O Si Si Si O O Si Si O Si O Si O Si Si Si O O Si O Si O O O Si Si O O Si O O Si O O Si O O O O O O O O O O Si O Si Si O O Si O O O O O O O O Si O O O O Hf Hf O O O O O O O O Hf Hf O O Hf O O O Hf O O O O Hf Hf O O O O Hf O Hf O O O Hf O Hf Hf O O O O O Hf Hf Hf O O O Hf Hf O O Hf O Hf O O O Hf O Hf O O O O Hf O Hf O Mg Li O O Mg O Li O O Mg Li Mg Li O", "tags": "01101111001111000100001000001101110101111011110100001100111001111000101021211221222121121211111111222211122221221211122112212211122222112112221111111111111111", "positions_angstrom": [[9.99, 1.163, 5.469], [6.806, 1.238, 10.868], [9.624, 11.111, 15.111], [6.334, 0.602, 7.259], [10.329, 8.458, 9.422], [9.299, 7.125, 11.33], [2.059, 7.761, 15.434], [2.511, 0.35, 12.187], [8.33, 4.993, 7.962], [7.31, 4.896, 9.226], [0.109, 1.873, 9.404], [4.398, 8.615, 9.988], [8.172, 9.374, 10.652], [0.302, 3.148, 10.378], [10.016, 8.405, 7.85], [2.273, 7.023, 7.079], [2.165, 5.665, 6.181], [7.848, 6.535, 11.599], [5.89, 4.426, 8.545], [10.462, 2.546, 6.258], [2.137, 4.033, 8.251], [7.879, 7.685, 6.036], [3.782, 3.177, 11.122], [8.198, 4.75, 6.345], [9.816, 9.944, 7.349], [5.176, 10.099, 6.707], [4.969, 8.501, 6.929], [7.59, 0.715, 6.241], [8.11, 2.182, 10.768], [7.076, 6.186, 10.183], [8.616, 7.689, 7.474], [5.112, 3.327, 12.027], [0.995, 4.04, 11.53], [9.619, 8.671, 10.862], [2.608, 6.528, 8.604], [7.811, 3.655, 10.155], [9.007, 10.452, 6.024], [8.664, 2.236, 12.276], [3.782, 4.539, 10.195], [6.92, 10.272, 10.206], [3.687, 1.798, 10.292], [3.49, 7.952, 6.485], [7.124, 8.046, 14.098], [10.47, 9.375, 11.99], [9.138, 1.356, 9.825], [4.095, 2.774, 14.379], [8.546, 9.016, 5.272], [10.569, 4.296, 12.795], [6.987, 0.029, 8.624], [0.841, 7.789, 7.128], [8.214, 6.169, 5.502], [1.482, 3.083, 5.898], [3.16, 9.668, 9.854], [5.161, 3.763, 13.67], [6.249, 7.796, 6.191], [5.566, 3.624, 7.146], [2.465, 5.148, 9.411], [5.796, 9.009, 14.058], [1.282, 0.838, 9.75], [2.477, 4.132, 6.666], [10.492, 2.224, 7.841], [7.8, 5.229, 12.485], [4.142, 7.498, 11.091], [5.598, 9.504, 10.702], [2.397, 3.29, 12.03], [5.664, 2.043, 7.459], [4.088, 3.887, 6.518], [4.992, 8.235, 8.518], [2.648, 0.533, 10.586], [6.736, 4.058, 6.098], [1.418, 5.348, 10.636], [9.41, 3.754, 5.915], [3.582, 1.46, 20.388], [8.196, 10.423, 16.356], [2.17, 6.716, 20.873], [2.876, 4.358, 17.842], [1.844, 9.969, 18.87], [8.79, 3.218, 22.353], [8.792, 10.214, 22.354], [1.697, 6.858, 18.822], [1.055, 1.467, 20.588], [6.306, 4.968, 20.588], [0.733, 10.218, 22.4], [8.704, 3.8, 13.383], [10.086, 1.466, 21.98], [0.155, 3.677, 17.628], [6.12, 11.262, 16.339], [2.171, 10.216, 20.873], [8.346, 1.834, 17.153], [8.791, 6.718, 22.355], [3.207, 10.543, 15.226], [8.06, 7.037, 17.045], [7.669, 5.089, 17.166], [1.547, 8.763, 16.685], [10.01, 6.738, 17.52], [6.474, 8.582, 16.757], [2.259, 10.87, 17.074], [7.143, 3.439, 16.402], [8.834, 8.461, 20.396], [3.541, 10.214, 22.346], [8.834, 1.462, 20.397], [0.732, 3.218, 22.401], [4.833, 9.592, 15.684], [7.199, 7.084, 18.816], [1.099, 5.404, 17.538], [6.307, 1.469, 20.588], [3.581, 4.964, 20.39], [1.053, 4.966, 20.585], [4.834, 8.466, 21.975], [0.364, 0.894, 17.515], [7.422, 10.218, 20.881], [2.169, 3.218, 20.872], [6.685, 10.184, 18.863], [5.98, 3.217, 22.401], [4.742, 6.646, 17.953], [5.105, 4.37, 16.412], [9.0, 3.607, 15.337], [4.834, 1.466, 21.973], [10.086, 4.966, 21.979], [10.359, 2.301, 16.18], [3.634, 1.775, 17.551], [1.056, 8.466, 20.587], [6.307, 8.468, 20.59], [4.722, 4.765, 18.381], [4.834, 4.966, 21.974], [5.981, 6.716, 22.402], [6.669, 3.434, 14.318], [5.544, 8.379, 18.581], [7.027, 7.611, 12.509], [7.421, 3.218, 20.88], [3.539, 3.215, 22.343], [3.541, 6.718, 22.345], [0.734, 6.716, 22.4], [10.086, 8.466, 21.979], [6.113, 3.084, 18.43], [0.458, 8.481, 18.377], [3.583, 8.462, 20.388], [4.285, 9.789, 17.717], [1.734, 2.115, 15.52], [8.831, 4.965, 20.397], [7.421, 6.717, 20.882], [5.98, 10.219, 22.401], [5.427, 1.158, 18.247], [9.133, 9.073, 17.466], [10.16, 9.534, 13.909], [4.752, 5.794, 11.609], [1.711, 6.202, 15.822], [4.845, 5.36, 13.676], [2.758, 1.435, 13.825], [1.31, 8.38, 14.162], [5.265, 8.441, 12.295], [7.108, 6.758, 15.097], [3.725, 7.801, 15.448], [3.371, 3.183, 16.15], [1.806, 8.984, 12.413], [4.974, 6.153, 15.442], [9.79, 1.817, 18.782], [8.357, 8.989, 14.597]]}, "run_times": ["melt and quench of 2 cells with the learned potential PET-MAD, 64 runs (158 atoms): 2,810 to 4,881 s each on 4 vCPUs (AMD EPYC, Intel Xeon).", "r²SCAN relaxation, 128 runs (158 atoms): 86 to 916 s each on 16 vCPUs (AMD EPYC, Intel Xeon).", "HSE06 single point, 4 runs (158 atoms): 367 to 1,049 s each on 16 vCPUs (AMD EPYC, Intel Xeon)."]}